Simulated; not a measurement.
{"formula": "GeSe", "space_group": "Pnma", "property": "a dopant's or impurity's charge states, levels and formation energy", "of": {"defect": "Ca on Ge's site"}, "series": ["Guests on Ge's site in GeSe (Pnma)", "Ca on Ge's site in different crystals"], "results": {"r²SCAN+rVV10": {"method": {"name": "r²SCAN+rVV10 supercell at one k-point, searched from several starting structures in PBEsol, corrected for its size, and set against HSE06's band edges, with the energies of the states that are stable or nearly so from a larger supercell of 96 atoms at four k-points", "program": "VASP 6.6.1 for the supercells and the alignment of the band edges, and our DFT code for the host's permittivities, gap in HSE06 and competing phases, with our own scripts for the search, the relaxations and the size correction", "known_error": "As it's run here, against 16 measured levels of s and p elements on a site (12 in Si or Ge), this method was 0.09 eV off on average, or 7% of the gap (34% at worst), where guessing mid-gap is 31% off. That passed our mark. It gave no value for 2 more. The tests of the method as it's run here weren't blind: the calculation, and our rules for which values count, were refined after results on those cases had been seen, though nothing was fitted to them. Formation energies were checked only for 8 interstitial 3d metals in Si, and were 0.43 eV (16%) from measured ones on average, and mostly too low.", "formation_energies": "They are VASP's, all lowered by 0.01 eV, which is our DFT code's difference from it on single points at a charge of 0, each with its own elements. That is because VASP's PAW files here are lighter."}, "values": {"host_band_gap_in_HSE06_eV": 1.36, "stable_charges": [0], "transition_levels": [], "formation_energy_with_fermi_level_at_valence_band_top_eV": {"0": 0.62}, "formation_energy_with_fermi_level_in_mid_gap_eV": 0.62, "growth_for_these_energies": {"favours_the_defect": "most", "chemical_potentials_from_elements_at_0_K_eV": {"Ca": -4.2, "Ge": 0.0}, "in_equilibrium_with": ["the phases into which the crystal would decompose, in its place", "elemental Ge", "solid GeSe₂ from the Materials Project", "solid CaSe from the Materials Project"]}}, "bader_charges": {"method": "Bader's partition of r²SCAN+rVV10's density in our DFT code, on VASP's structures and spins, in units of e. They are usually much smaller than formal charges.", "by_the_cell's_charge": {"0": {"guest": 1.48, "atom_that_it_replaces": 0.69, "nearest_neighbours": [{"element": "Ge", "count": 2, "mean_charge": 0.58, "in_the_perfect_crystal": 0.69}, {"element": "Se", "count": 6, "mean_charge": -0.79, "in_the_perfect_crystal": -0.69}]}}}, "second_code": {"method": "Our DFT code repeated the stable states in r²SCAN+rVV10 as single points on VASP's structures and spins, with its own PAW files and its own energies of the elements. It then searched each for a lower electronic state, with the spin free and the atoms held. The structures, the band edges, any change in a larger supercell and any hydrogen-like estimate are taken from the first calculation, so those aren't checked.", "formation_energy_from_the_elements_in_mid_gap": {"VASP_eV": -3.57, "dft_eV": -3.58, "difference_as_percent": -0.1}, "search_by_charge": {"0": "It found no state more than 0.05 eV lower."}}}, "HSE06": {"method": {"name": "HSE06 supercell at one k-point, with the atoms relaxed from where r²SCAN+rVV10 left them after a search in PBEsol, and corrected for its size, with r²SCAN+rVV10's changes of energy in a larger supercell of 96 atoms at four k-points", "program": "Our DFT code, after the semilocal runs in VASP 6.6.1, with our own scripts for the search, the relaxations and the size correction", "known_error": "As it's run here, against 18 measured levels of s and p elements on a site (13 in Si or Ge), this method was 0.08 eV off on average, or 9% of the gap (36% at worst), and mostly too high, where guessing mid-gap is 32% off. That passed our mark. The tests of the method as it's run here weren't blind: the calculation, and our rules for which values count, were refined after results on those cases had been seen, though nothing was fitted to them."}, "values": {"host_band_gap_eV": 1.37, "stable_charges": [0], "transition_levels": []}}, "DD-RSH-CAM": {"method": {"name": "DD-RSH-CAM supercell at one k-point, with the atoms relaxed from where r²SCAN+rVV10 left them after a search in PBEsol, and corrected for its size, with r²SCAN+rVV10's changes of energy in a larger supercell of 96 atoms at four k-points", "program": "Our DFT code, after the semilocal runs in VASP 6.6.1, with our own scripts for the search, the relaxations and the size correction", "known_error": "As it's run here, against 16 measured levels of s and p elements on a site (13 in Si or Ge), this method was 0.10 eV off on average, or 10% of the gap (42% at worst), and mostly too high, where guessing mid-gap is 31% off. That passed our mark. It gave no value for 2 more. The tests of the method as it's run here weren't blind: the calculation, and our rules for which values count, were refined after results on those cases had been seen, though nothing was fitted to them."}, "values": {"host_band_gap_eV": 1.31, "stable_charges": [0], "transition_levels": []}}}, "formation_energy_from_the_elements_in_mid_gap": {"about": "The guest comes from its element at 0 K, and any atom that it replaces returns to its own, so no compound limits their chemical potentials. The Fermi level is in the middle of HSE06's gap, and each method has its own lowest charge there. The elements have r²SCAN's structures and magnetic orders in each method, but for weak moments and moves worth under 0.05 eV, and any change that r²SCAN found in a larger supercell is added in each. Unless it's noted otherwise, the r²SCAN and rev-vdW-DF2 values are VASP's, shifted by our DFT code's difference from it on single points in r²SCAN. The HSE06 value comes from the same code and supercells as its levels, with no dispersion forces. The rev-vdW-DF2 value comes from single points in VASP on r²SCAN's structures and spins, at each charge within 0.5 eV of the lowest in r²SCAN. HSE06's and rev-vdW-DF2's formation energies haven't been checked against measurements.", "r²SCAN+rVV10": {"program": "VASP, shifted towards our DFT code", "charge": 0, "energy_eV": -3.58}, "HSE06": {"program": "our DFT code", "charge": 0, "energy_eV": -3.36, "by_charge_with_fermi_level_at_valence_band_top_eV": {"0": -3.36}}, "rev-vdW-DF2": {"program": "VASP, shifted towards our DFT code", "charge": 0, "energy_eV": -3.05}, "agreement": {"on_the_sign": "they agree", "spread_eV": 0.53, "spread_as_percent_of_the_mean_size": 16}}, "explaining_quantities": {"about": "These are for the first supercell, and the charges that came out stable, except those whose energy is only an estimate. Each functional relaxes from the last one's structure, and stops once it's predicted to gain under 8 meV more (16 in r²SCAN, after its first step), so distances may be a few hundredths of an Å off its own minimum, or still the last one's. One k-point can split bonds that should be equal, by as much as 6% for a soft centre in a narrow gap, and so a splitting of that size doesn't show a real distortion. A guest's move off its site may be false too. Orbitals are Kohn–Sham ones at the supercell's one k-point, which misses the band edges, and count from that functional's own valence-band top with no correction for the cell's charge, so they aren't transition levels. The nearest atoms needn't all be bonded.", "host_band_edges_on_r²SCAN+rVV10's_structure_with_the_mean_potentials_aligned": {"r²SCAN+rVV10": {"valence_band_top_eV": 0.0, "conduction_band_bottom_eV": 1.02}, "HSE06": {"valence_band_top_eV": -0.15, "conduction_band_bottom_eV": 1.21}}, "host_static_permittivity_in_r²SCAN_principal_values": [16.9, 17.6, 22.3], "r²SCAN+rVV10": {"moments_and_shares": "within VASP's atomic spheres", "nearest_atoms_of_the_replaced_atom_Å": {"Se": [2.54, 2.55, 2.56]}, "by_charge": {"0": {"nearest_atoms_Å": {"Se": [2.93, 2.95, 3.16, 3.17, 3.37], "Ge": [3.18, 3.2]}, "guest_off_its_site_Å": 0.51, "largest_move_of_a_host_atom_Å": 0.18, "the_cell's_moment_μB": 0, "highest_filled_orbital": {"eV": -0.14, "percent_on_the_guest": 0}, "lowest_empty_orbital": {"eV": 1.42, "percent_on_the_guest": 1}}}}, "HSE06": {"moments_and_shares": "Hirshfeld's and Voronoi's, in our DFT code", "nearest_atoms_of_the_replaced_atom_Å": {"Se": [2.53, 2.55, 2.56]}, "by_charge": {"0": {"nearest_atoms_Å": {"Se": [2.92, 2.93, 3.19, 3.2, 3.36], "Ge": [3.21, 3.23]}, "guest_off_its_site_Å": 0.49, "largest_move_of_a_host_atom_Å": 0.18, "the_cell's_moment_μB": 0, "highest_filled_orbital": {"eV": -0.15, "percent_on_the_guest": 1}, "lowest_empty_orbital": {"eV": 1.77, "percent_on_the_guest": 1}}}}, "DD-RSH-CAM": {"moments_and_shares": "Hirshfeld's and Voronoi's, in our DFT code", "nearest_atoms_of_the_replaced_atom_Å": {"Se": [2.54, 2.56, 2.56]}, "by_charge": {"0": {"nearest_atoms_Å": {"Se": [2.92, 2.93, 3.19, 3.19, 3.36], "Ge": [3.2, 3.22]}, "guest_off_its_site_Å": 0.48, "largest_move_of_a_host_atom_Å": 0.18, "the_cell's_moment_μB": 0, "highest_filled_orbital": {"eV": -0.14, "percent_on_the_guest": 1}, "lowest_empty_orbital": {"eV": 1.71, "percent_on_the_guest": 1}}}}}, "structure": {"host": {"relaxed_in": "r²SCAN+rVV10", "relaxed_by": "our DFT code", "cell": {"a": 10.967, "b": 3.797, "c": 4.549}, "sites": [["Ge", "4c", 0.1245, 0.25, 0.1161], ["Se", "4c", 0.3517, 0.25, 0.9891]], "starting_structure": "a measured one from the Crystallography Open Database"}, "defect_in_r²SCAN+rVV10": {"supercell_vectors_Å": [[0.0, -3.797, -9.098], [0.0, -11.391, 0.0], [-10.967, 0.0, -4.549]], "the_16_nearest_atoms_from_the_guest_by_charge_Å": {"0": [["Se", 2.88, 0.01, -0.23], ["Se", 0.64, 1.97, 2.07], ["Se", 0.57, -1.95, 2.13], ["Se", 0.66, 1.89, -2.44], ["Se", 0.74, -1.87, -2.45], ["Ge", -2.47, 1.89, -0.66], ["Ge", -2.44, -1.95, -0.69], ["Se", -2.58, -0.03, 2.17], ["Se", -2.77, -0.03, -2.35], ["Ge", 0.39, 3.83, 0.43], ["Ge", 0.32, -3.83, 0.48], ["Ge", 3.18, 1.9, -1.86], ["Ge", 3.25, -1.87, -1.84], ["Ge", 0.39, 0.01, -4.18], ["Ge", 3.05, -1.86, 2.65], ["Ge", 3.07, 1.94, 2.64]]}}}, "notes": {"on all the methods": ["Charges from +2 to −2 were calculated, in a supercell of 48 atoms whose images lie 9.9 Å apart. There, at one mean-value k-point, away from Γ, VASP relaxed 23 defect structures with PBEsol, and then, with r²SCAN+rVV10, the best at each charge that the defect held. A relaxation stops, often at its first step in the second functional, once it is predicted to gain under 4 meV more in the first or 8 meV in the second (16 after its first step), and that gain is counted. One that runs out of steps may have up to 50 meV left. The size correction (after Kumagai and Oba) uses a static permittivity of 17 to 22 by axis. Of the structures in PBEsol, 4 began from random distortions, at a charge of 0. Where PBEsol left other forms near the best there, the lowest few were relaxed in r²SCAN+rVV10 too. That stage found no clearly lower state that is counted.", "An electron that might trap itself beside it wasn't sought.", "Only the nearest neighbours are listed, so longer bonds may be left out.", "Every value leaves out spin–orbit coupling, which in r²SCAN+rVV10 narrows the host's gap by 0.02 eV (2%).", "The host was relaxed with its symmetry kept. On a coarser k-mesh that both codes took, VASP's gap with the supercell's PAW files differs from our DFT code's in HSE06 by −0.004 eV (−0.3%), and in DD-RSH-CAM by +0.037 eV (+2.8%).", "DD-RSH-CAM's share of exact exchange comes from the electronic permittivity in r²SCAN, and wasn't made self-consistent. Fitted to the screening in the random-phase approximation on r²SCAN's bands, its inverse range is 1.23 Å⁻¹.", "The search can still miss a lower structure. In 91 settled defects of a random sample, twelve further random starting structures at each charge that they held lowered the least energy at some Fermi level by over 0.1 eV in 11, in r²SCAN's first supercell. The median of those falls was 0.4 eV (17% of the gap), and the largest 1.9 eV. Counting unstable charges too, 27 of 424 states fell by over 0.1 eV. This record's values include no such further random structures.", "To scale any error here, 0.1 eV is 7.4% of this crystal's gap in HSE06. The tests and other runs of ours that the methods' notes cite mostly used earlier builds of the programs."], "on r²SCAN+rVV10": ["Aligned by the mean electrostatic potential, HSE06's valence-band top lies 0.15 eV below r²SCAN+rVV10's, and its conduction-band bottom 0.19 eV above r²SCAN+rVV10's, whose gap is 1.02 eV with the supercell's settings. Unless it is said below, a deep level stays put while those edges move, so its depth changes by that edge's shift.", "With r²SCAN+rVV10, VASP also relaxed the states that are stable or nearly so in a larger supercell, of 96 atoms whose images lie 14.2 Å apart, and corrected them likewise. That changed their energies by +0.08 eV at 0. In that cell they and the perfect crystal were last relaxed with four k-points in place of one, which by itself changed their energies by up to 0.02 eV. The results include those changes, while the structures are the first cell's. Any other charge takes the change of the nearest one that was repeated. Counting from the valence-band top, the first cell alone gave no level in the gap.", "The defect is neutral at every Fermi level, with no level in the gap.", "These energies put the crystal 12 meV per atom above its competing phases of other formulas, which is within the functional's error, so it is taken as level with them, which narrows the chemical potentials' range or fixes them.", "The chemical potentials rest on energies at 0 K in r²SCAN+rVV10, by our DFT code, of the elements, the host and any competing phases, each relaxed within its symmetry and searched for lower magnetic states in small cells. Those phases were picked from lists of known and predicted crystals by earlier calculations and learned potentials' estimates, so one may have been missed. Unmeasured cells that seem to be only the host with a little of the guest weren't counted."], "on HSE06": ["Our DFT code then relaxed the perfect cell and one of the defect's structures in HSE06, on the same lattice but without dispersion forces. The perfect cell's atoms moved by up to 0.01 Å, which gained 0.01 eV, and the defect's structures were given the same moves beforehand. The valence-band top and the gap of 1.37 eV are HSE06's by our DFT code for the crystal's own cell, whose atoms were relaxed likewise, but on a k-mesh and with its symmetry kept. That widened the gap by 0.01 eV.", "At each structure's end our DFT code searched for a lower electronic state, with the net spin free. The atoms were held in that search, so it can miss a state that is lower only once they have moved. For the states that count it found none more than 0.03 eV lower.", "With r²SCAN+rVV10, VASP also relaxed the states that are stable or nearly so in a larger supercell, of 96 atoms whose images lie 14.2 Å apart, and corrected them likewise. That changed their energies by +0.08 eV at 0. In that cell they and the perfect crystal were last relaxed with four k-points in place of one, which by itself changed their energies by up to 0.02 eV. HSE06 wasn't run in that cell, and its energies at those charges are given the same changes. Any other charge takes the change of the nearest one that was repeated.", "The defect is neutral at every Fermi level, with no level found in the gap. No positive state was found to be stable in the gap. No negative state was found to be stable in the gap.", "Counting from the valence-band top, the study from r²SCAN+rVV10's energies, in HSE06's gap of 1.36 eV on r²SCAN's structure, has no level in the gap.", "The defect's own relaxation in HSE06 gained 0.03 eV at 0."], "on DD-RSH-CAM": ["Our DFT code then relaxed the perfect cell and one of the defect's structures in DD-RSH-CAM, on the same lattice but without dispersion forces. The perfect cell's atoms moved by up to 0.01 Å, which gained 0.00 eV, and the defect's structures were given the same moves beforehand. The valence-band top and the gap of 1.31 eV are DD-RSH-CAM's by our DFT code for the crystal's own cell, whose atoms were relaxed likewise, but on a k-mesh and with its symmetry kept. That hardly changed the gap. DD-RSH-CAM's share of exact exchange falls from 100% at short range to 8% at long range, which is the inverse of the crystal's electronic permittivity, and is half way between at 0.4 Å.", "At each structure's end our DFT code searched for a lower electronic state, with the net spin free. The atoms were held in that search, so it can miss a state that is lower only once they have moved. For the states that count it found none more than 0.03 eV lower.", "With r²SCAN+rVV10, VASP also relaxed the states that are stable or nearly so in a larger supercell, of 96 atoms whose images lie 14.2 Å apart, and corrected them likewise. That changed their energies by +0.08 eV at 0. In that cell they and the perfect crystal were last relaxed with four k-points in place of one, which by itself changed their energies by up to 0.02 eV. DD-RSH-CAM wasn't run in that cell, and its energies at those charges are given the same changes. Any other charge takes the change of the nearest one that was repeated.", "The defect is neutral at every Fermi level, with no level found in the gap. No positive state was found to be stable in the gap. No negative state was found to be stable in the gap.", "Counting from the valence-band top, the study from r²SCAN+rVV10's energies, in HSE06's gap of 1.4 eV, has no level in the gap.", "The defect's own relaxation in DD-RSH-CAM gained 0.03 eV at 0."]}, "run_times": ["HSE06 single point, with a search for lower states, in our DFT code (48 atoms): 141 s on 8 vCPUs (AMD EPYC).", "HSE06 relaxation, with a search for lower states, in our DFT code, 2 runs (48 atoms): 84 to 354 s each on 8 vCPUs (AMD EPYC, Intel Xeon).", "HSE06 band edges of the host in our DFT code (8 atoms): 8 s on 16 vCPUs (AMD EPYC).", "HSE06 relaxation of the host's own cell in our DFT code (8 atoms): 38 s on 8 vCPUs (Intel Xeon).", "HSE06 band edges of the host in our DFT code (8 atoms): 20 s on 8 vCPUs (AMD EPYC).", "DD-RSH-CAM single point, with a search for lower states, in our DFT code (48 atoms): 209 s on 8 vCPUs (AMD EPYC).", "DD-RSH-CAM relaxation, with a search for lower states, in our DFT code, 2 runs (48 atoms): 121 to 306 s each on 8 vCPUs (AMD EPYC).", "DD-RSH-CAM band edges of the host in our DFT code (8 atoms): 10 s on 16 vCPUs (AMD EPYC).", "DD-RSH-CAM relaxation of the host's own cell in our DFT code (8 atoms): 96 s on 8 vCPUs (Intel Xeon).", "DD-RSH-CAM band edges of the host in our DFT code (8 atoms): 53 s on 8 vCPUs (Intel Xeon).", "HSE06 single point of a reference in our DFT code, 2 runs (1 to 2 atoms): 12 to 16 s each on 8 vCPUs (AMD EPYC).", "r²SCAN+rVV10 single point, with a search for lower states, in our DFT code, 2 runs (48 atoms): 36 to 54 s each on 8 vCPUs (AMD EPYC).", "r²SCAN+rVV10 single point of a reference in our DFT code, 2 runs (1 to 2 atoms): 3 to 4 s each on 8 vCPUs (AMD EPYC)."]}